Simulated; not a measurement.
{"formula": "BaAg2VSe3S", "space_group": "P1", "property": "magnetic ground state among collinear orders", "method": {"name": "r²SCAN+rVV10", "program": "dft", "known_error": "On metals of V to Ni other than oxides and halides in our tests, it told rightly whether a magnet has a net moment or is an antiferromagnet in 82 of 96, made strong magnets' net moments 14% too large on average, and gave moments to 13 of 22 that have no magnetic order. Its competing phases and elements may have used any of our builds. Put on one zero, their energies agreed within 0.13 meV per atom in nine of ten, but about one magnetic run in fifty ended in another state."}, "notes": ["The moments are spins alone, and a site's is that within a sphere whose radius is about 0.4 of its atom's shortest bond.", "A label such as Se1 counts that element's sites, in the structure's order.", "The polarisation is averaged over about 0.1 eV.", "Moments that are too large can reverse the polarisation's sign, as they do in iron.", "In our tests, without rVV10, r²SCAN made most magnetic metals' net moments too large, a few by over half. A weak moment can be several times too large, and even a large one may not be real.", "Without a U, r²SCAN+rVV10 can turn an insulating sulfide or selenide with moments into a metal, as r²SCAN did GaV₄S₈ in our tests, though most such metals had no gap in HSE06 either."], "caution": "Some of these results are doubtful; see the notes after them.", "values": {"magnetic_order": "ferromagnetic", "kind_of_order_is_decided_in_this_method": true, "net_moment_μB_per_formula_unit": 1.05, "magnetisation_T": 0.061, "site_moments_μB": {"V": 1.04, "Se1": -0.04, "Se2": -0.04, "Se3": -0.04, "S": -0.04}, "spin_polarisation_at_fermi_level_percent": 68, "list_of_orders": [{"order": "parallel spins", "energy_meV_per_magnetic_atom": 0}, {"order": "spins opposed in all of the V–V pairs at 6.40 Å, none at 6.44 Å and all at 6.81 Å", "energy_meV_per_magnetic_atom": 3.6}, {"order": "spins opposed in half of the V–V pairs at 6.40 Å, all at 6.44 Å and none at 6.81 Å", "energy_meV_per_magnetic_atom": 3.9}, {"order": "spins opposed in none of the V–V pairs at 6.40 Å, all at 6.44 Å and all at 6.81 Å", "energy_meV_per_magnetic_atom": 4.6}]}, "structure": {"cell": {"a": 6.395, "b": 6.406, "c": 6.444, "alpha": 115.96, "beta": 111.51, "gamma": 100.64}, "sites": [["Ag", "1a", 0, 0, 0], ["Ag", "1a", 0.3429, 0.3703, 0.0054], ["Ba", "1a", 0.6767, 0.183, 0.4891], ["V", "1a", 0.1918, 0.6607, 0.4727], ["Se", "1a", 0.1515, 0.029, 0.4961], ["Se", "1a", 0.2168, 0.7072, 0.8686], ["Se", "1a", 0.8138, 0.328, 0.1009], ["S", "1a", 0.5454, 0.6626, 0.4988]], "relaxed_in": "r²SCAN+rVV10", "starting_structure": "a calculated one from the Open Quantum Materials Database"}, "ground_state": {"method": "r²SCAN+rVV10", "program": "dft", "energy_above_hull_meV_per_atom": 71}, "notes_on_the_results": {"notes": ["By their coarse meshes of k-points, the list's energies can be several meV off.", "This is the lowest state found from ten collinear starts. The list's distances and energies, per V, are from rougher runs with fewer k-points, on the structure relaxed from parallel spins. With the full k-points, and relaxed only where that promised a gain, the best other state lies 4.1 meV per V higher. The list leaves out further states, from +4.7 up."]}}